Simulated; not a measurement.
{"formula": "W3TeO12", "space_group": "P1", "property": "surface energy and band edges", "of": {"face": "(0 1 0)", "terminations": ["O, with 2 O at 0.42 Å beneath it as cut", "O, with TeO2 at 1.04 Å beneath it as cut"]}, "method": {"name": "r²SCAN on a slab, with HSE06 for the band edges that are marked so", "program": "dft", "known_error": "We haven't tested such a face's values against measurement."}, "notes": ["The surface stress is rough: in our test on one face of a metal, it went from 0.8 to 1.9 N/m with the mesh and the thickness.", "The cut parts a slightly buckled plane of atoms, and a face that ends in the whole plane can have very different values.", "The slab's two sides differ, so its energy and stress are their means, and any pair of numbers is in the order of the terminations.", "The slab is bare and stoichiometric. A learned potential (PET-OMat) chose its cut and starting positions, from which r²SCAN relaxed it, with its middle held. A reconstruction may have been missed.", "The values leave out spin–orbit coupling.", "The remaining notes are on the crystal's structure and ground state.", "The gap in r²SCAN is typically 20 to 30% too narrow, by our tests."], "caution": "Some of these results are doubtful; see the notes after them.", "structure": {"cell": {"a": 5.147, "b": 5.312, "c": 7.391, "alpha": 87.63, "beta": 89.99, "gamma": 89.99}, "sites": [["W", "1a", 0, 0, 0], ["W", "1a", 0.0048, 0.0465, 0.4999], ["W", "1a", 0.4928, 0.5005, 0.0239], ["Te", "1a", 0.4984, 0.5456, 0.5237], ["O", "1a", 0.0888, 0.0458, 0.2665], ["O", "1a", 0.2, 0.3328, 0.9785], ["O", "1a", 0.207, 0.7552, 0.5687], ["O", "1a", 0.2891, 0.2526, 0.5677], ["O", "1a", 0.2993, 0.8332, 0.9754], ["O", "1a", 0.4083, 0.5448, 0.2713], ["O", "1a", 0.5927, 0.5396, 0.7735], ["O", "1a", 0.7047, 0.2388, 0.066], ["O", "1a", 0.7095, 0.8349, 0.4736], ["O", "1a", 0.7893, 0.3345, 0.4745], ["O", "1a", 0.7969, 0.7386, 0.0647], ["O", "1a", 0.9082, 0.0383, 0.768]], "relaxed_in": "r²SCAN", "starting_structure": "a calculated one from the Materials Project", "slab": {"atoms": 48, "thickness_A": 15.9, "surface_cell": {"a": 5.15, "b": 7.39, "gamma": 90.0}}}, "values": {"mean_surface_energy_J_per_m2": 1.42, "ionisation_energy_eV": null, "electron_affinity_eV": null, "mean_tensile_surface_stress_averaged_over_directions_N_per_m": -1.3, "outer_atoms_move_out_from_slab_middle_A": [{"O": 0.3}, {"O": 0.41}]}, "ground_state": {"method": "r²SCAN", "program": "dft", "energy_above_hull_meV_per_atom": 15, "magnetic_order": "none"}, "notes_on_the_results": {"notes": ["Once relaxed, the slab seems to have an electric field inside, which tilts its levels from one face to the other. So its levels are unreliable, and aren't given as values.", "Relaxing forms new O–O bonds of 1.47 Å.", "It moves O atoms by up to 2.7 Å, so the values are of a face that has rearranged, and may no longer end as it was cut.", "The slab has no gap, because its faces have states of their own or charge passes between them. Moments or a larger reconstruction could open a gap and lower the energy.", "The surface stress isn't converged with thickness: a thinner slab gives -1.6 N/m.", "The cut breaks 5.3 Te–O (1.91 Å) and 5.3 W–O (1.79 to 2.05 Å) bonds per nm², for the two new faces together.", "Another cut of this face, which the learned potential puts about as low or lower, wasn't calculated to the end or failed a check."]}, "run_times": {"this_property": ["The learned potential PET-OMat, first guess at the structure, which DFT may not use (16 atoms): 10 s on 4 vCPUs (Intel Xeon).", "The learned potential PET-OMat, screening and relaxations of candidate slabs, 5 runs (at most 128 atoms): from 3.2 min (1 face) to 17 min (13 faces) on 16 vCPUs, summing to 40 min.", "r²SCAN single point, 22 runs: from 9 s (32 atoms, 12 k-points, cell with vacuum) to 6.9 min (192 atoms, 24 k-points, cell with vacuum) on 16 vCPUs (AMD EPYC), summing to 33 min.", "r²SCAN single point, 5 runs: from 16 s (16 atoms, 60 k-points) to 23 s (32 atoms, 6 k-points, cell with vacuum) on 4 vCPUs (AMD EPYC), summing to 1.7 min.", "r²SCAN relaxation in a fixed cell, 5 runs (cell with vacuum): from 23 s (32 atoms, 12 k-points, 9 steps) to 2.9 min (48 atoms, 15 k-points, 10 steps) on 16 vCPUs, summing to 7.0 min.", "r²SCAN single point with band energies (48 atoms, 12 k-points, bands at 29 k-points, cell with vacuum): 55 s on 16 vCPUs (AMD EPYC).", "r²SCAN single point with band energies, 2 runs (16 atoms, bands at 1 k-point): 15 s (32 k-points) and 20 s (54 k-points) on 4 vCPUs (AMD EPYC).", "HSE06 single point, 3 runs: from 25 s (16 atoms, 54 k-points) to 71 s (32 atoms, 12 k-points, cell with vacuum) on 16 vCPUs (AMD EPYC), summing to 2.4 min.", "Together these used 22 vCPU-hours.", "These runs were for 6 cuts of its faces together."]}}